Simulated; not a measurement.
{"formula": "Ti2V2O7", "space_group": "P1", "property": "electric field gradients and quadrupole couplings", "method": {"name": "r²SCAN+U (U = 1.4 eV on Ti and 1 eV on V)", "program": "dft", "known_error": "In our tests on 74 crystals, none a known magnet or with a U, 83 quadrupole couplings lay typically 10% from the measured ones, but small ones can be far off, and in four salts with nearly degenerate d orbitals Fe's Mössbauer splittings were mostly 1.6 to 3 times too large."}, "notes": ["The gradients are for atoms at rest. Vzz is the tensor's principal value of largest size. A coupling is the size of eQVzz/h, for the isotope's tabulated quadrupole moment Q (Stone, IAEA, INDC(NDS)-0833, 2021). A site's number counts its element's sites in the structure's order.", "The gradients are those of the magnetic state, whose order, uneven filling of the orbitals or slight distortion can give a site a gradient or an asymmetry that the structure's symmetry forbids. Where it makes a site's atoms differ, the largest is given. An NQR line leaves out the hyperfine field of that order, which would split it.", "The remaining notes are on the crystal's structure and ground state.", "In our tests on oxides, the gap in r²SCAN with a U missed measured ones by 0.5 eV on average, and was about as often too wide as too narrow.", "r²SCAN+U can choose the wrong magnetic order, or give one to a crystal that really has none.", "With a U, an order of the d orbitals can distort a crystal far more than it really does."], "caution": "Some of these results are doubtful; see the notes after them.", "values": {"sites": {"Ti1": {"Vzz_1e21_V_per_m2": 5.59, "asymmetry": 0.42, "isotope": "49Ti", "quadrupole_coupling_size_MHz": 33.4, "highest_NQR_line_MHz": 7.02}, "Ti2": {"Vzz_1e21_V_per_m2": 5.75, "asymmetry": 0.72, "isotope": "49Ti", "quadrupole_coupling_size_MHz": 34.3, "highest_NQR_line_MHz": 6.95}, "V1": {"Vzz_1e21_V_per_m2": -3.46, "asymmetry": 0.27, "Vzz_axis": "at 88° to its shortest bond (to O)", "isotope": "51V", "quadrupole_coupling_size_MHz": 4.35, "highest_NQR_line_MHz": 0.925}, "V2": {"Vzz_1e21_V_per_m2": -2.81, "asymmetry": 0.75, "Vzz_axis": "at 81° to its shortest bond (to O)", "isotope": "51V", "quadrupole_coupling_size_MHz": 3.53, "highest_NQR_line_MHz": 0.712}, "O1": {"Vzz_1e21_V_per_m2": 1.66, "asymmetry": 0.94, "isotope": "17O", "quadrupole_coupling_size_MHz": 1.03, "highest_NQR_line_MHz": 0.274}, "O2": {"Vzz_1e21_V_per_m2": -2.25, "asymmetry": 0.55, "isotope": "17O", "quadrupole_coupling_size_MHz": 1.4, "highest_NQR_line_MHz": 0.398}, "O3": {"Vzz_1e21_V_per_m2": 1.15, "asymmetry": 0.68, "isotope": "17O", "quadrupole_coupling_size_MHz": 0.709, "highest_NQR_line_MHz": 0.198}, "O4": {"Vzz_1e21_V_per_m2": -1.64, "asymmetry": 0.58, "isotope": "17O", "quadrupole_coupling_size_MHz": 1.02, "highest_NQR_line_MHz": 0.288}, "O5": {"Vzz_1e21_V_per_m2": 1.36, "asymmetry": 0.28, "isotope": "17O", "quadrupole_coupling_size_MHz": 0.844, "highest_NQR_line_MHz": 0.249}, "O6": {"Vzz_1e21_V_per_m2": -1.84, "asymmetry": 0.56, "isotope": "17O", "quadrupole_coupling_size_MHz": 1.14, "highest_NQR_line_MHz": 0.324}, "O7": {"Vzz_1e21_V_per_m2": 1.61, "asymmetry": 0.97, "isotope": "17O", "quadrupole_coupling_size_MHz": 0.995, "highest_NQR_line_MHz": 0.265}}}, "structure": {"cell": {"a": 5.086, "b": 5.223, "c": 5.331, "alpha": 103.14, "beta": 103.51, "gamma": 92.72}, "sites": [["Ti", "1a", 0, 0, 0], ["Ti", "1a", 0.0188, 0.2503, 0.5436], ["V", "1a", 0.4654, 0.8149, 0.5677], ["V", "1a", 0.5639, 0.4347, 0.9595], ["O", "1a", 0.1564, 0.9667, 0.3453], ["O", "1a", 0.2721, 0.5358, 0.6795], ["O", "1a", 0.2752, 0.1013, 0.8558], ["O", "1a", 0.5174, 0.6393, 0.2585], ["O", "1a", 0.7404, 0.1508, 0.6942], ["O", "1a", 0.7805, 0.699, 0.8377], ["O", "1a", 0.8527, 0.2796, 0.2024]], "relaxed_in": "r²SCAN+U (U = 1.4 eV on Ti and 1 eV on V)", "starting_structure": "a calculated one from the Alexandria database"}, "ground_state": {"method": "r²SCAN+U", "program": "dft", "energy_above_hull_meV_per_atom": 86, "magnetic_order": "ferromagnetic", "kind_of_order_is_decided_in_this_method": false}, "notes_on_the_results": {"notes": ["By Löwdin's projections, V1's d orbitals hold 3.33 electrons, and dxy + dx²−y² − (dxz + dyz)/2 − dz² is −0.30, with z along the axis of Vzz; V2's d orbitals hold 3.32 electrons, and dxy + dx²−y² − (dxz + dyz)/2 − dz² is −0.28, with z along the axis of Vzz. These counts move charge from anions to cations, so they compare only between sites with like neighbours, and to about 0.03 electron. A positive imbalance makes Vzz more positive, but uneven p orbitals, which aren't counted, often outweigh it.", "Where the asymmetry is near 1, Vzz's sign and axis say little.", "The remaining notes are on the crystal's structure and ground state.", "The crystal's relaxation began in space group P-1 with 11 atoms in the primitive cell, and didn't keep that symmetry.", "The magnetic order is undecided, since the lowest states are too close to rank with confidence.", "The gap depends on the order: in r²SCAN+U and on the same k-points, another state, with opposed spins and no net moment, has a gap that is 0.15 eV wider.", "The electrons with a U may settle in several states, and this is the lowest that a search found in this cell."]}, "run_times": {"this_property": ["r²SCAN+U single point with electric field gradients (11 atoms, 336 k-points, spin-polarised): 61 s on 16 vCPUs (AMD EPYC).", "r²SCAN+U single point (11 atoms, 336 k-points, spin-polarised): 72 s on 16 vCPUs (AMD EPYC).", "Together these used 35 vCPU-minutes."]}}